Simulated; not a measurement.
{"formula": "KIn(TeO3)2", "space_group": "Pnma", "property": "the gap and the moments in HISS, a hybrid with two range separations", "method": {"name": "a middle-range hybrid, starting from the crystal as relaxed in r²SCAN", "program": "dft", "run_in": "HISS", "in_general": "HISS has exact exchange only at middle range (Lucero et al., 2012). Spin–orbit coupling and zero-point motion are left out. Allowing for those, in our tests it usually beat HSE06 in main-group semiconductors above 1.5 eV (tetrahedral ones mostly within 0.3), copper and silver halides, and wide-gap ionic crystals, though there it stays too narrow. Narrower gaps were too wide, and transition-metal oxides' by up to 3 eV. The DFT code gives the levels and the moments, and our own scripts find the band edges among them.", "caveats": ["The authors of HISS fitted its three parameters partly to the band gaps of a small set of solids, and this crystal may have been among them."]}, "notes": ["The DFT code calculated the crystal as relaxed in r²SCAN, with no atom moved, in HISS, which has exact exchange only at middle range, on PBE: at most 36%, where two electrons are 0.8 Å apart, and none where they meet or are far apart."], "structure": {"cell": {"a": 13.387, "b": 5.852, "c": 8.313}, "sites": [["K", "4c", 0.129, 0.25, 0.0024], ["In", "4c", 0.4064, 0.25, 0.7891], ["Te", "4c", 0.1978, 0.25, 0.5122], ["Te", "4c", 0.4255, 0.25, 0.2137], ["O", "4c", 0.3363, 0.25, 0.5531], ["O", "4c", 0.4878, 0.25, 0.012], ["O", "8d", 0.0051, 0.5078, 0.8064], ["O", "8d", 0.2023, 0.005, 0.3676]], "relaxed_in": "r²SCAN", "starting_structure": "a measured one from the Crystallography Open Database"}, "values": {"band_gap_by_HISS_in_eV": 4.55, "excess_of_the_least_direct_gap_over_the_band_gap_by_HISS_in_eV": 0}, "notes_on_the_results": {"notes": ["Band gap (HISS): 4.55 eV, direct, at Γ. r²SCAN's own gap is 3.35 eV, and direct."]}, "run_times": {"this_calculation": ["HISS single point with band energies (40 atoms, 18 k-points, bands at 6 k-points): 8.9 min on 32 vCPUs (Intel Xeon)."]}}